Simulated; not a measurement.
{"formula": "GdNiGeSi", "space_group": "Cmcm", "property": "magnetic ground state among collinear orders", "method": {"name": "r²SCAN", "program": "dft", "known_error": "On compounds whose moments are Gd's in our tests, it told rightly whether a magnet has a net moment or is an antiferromagnet in 74 of 88, and gave a net moment to 14 of the 68 antiferromagnets. Its competing phases and elements may have used any of our builds. Put on one zero, their energies agreed within 0.13 meV per atom in nine of ten, but about one magnetic run in fifty ended in another state."}, "notes": ["The moments are spins alone, and a site's is that within a sphere whose radius is about 0.4 of its atom's shortest bond.", "r²SCAN can choose the wrong magnetic order in a metal."], "caution": "Some of these results are doubtful; see the notes after them.", "structure": {"cell": {"a": 4.053, "b": 16.638, "c": 4.038}, "sites": [["Gd", "4c", 0, 0.11, 0.25], ["Ni", "4c", 0, 0.3168, 0.25], ["Ge", "4c", 0, 0.4565, 0.25], ["Si", "4c", 0, 0.7497, 0.25]], "relaxed_in": "r²SCAN", "starting_structure": "a calculated one from the Open Quantum Materials Database"}, "values": {"magnetic_order": "antiferromagnetic", "kind_of_order_is_decided_in_this_method": true, "net_moment_μB_per_formula_unit": 0.0, "site_moments_μB": {"Gd": [7.08, -7.08]}, "list_of_orders": [{"order": "the ground state's order (spins opposed in none of the Gd–Gd pairs at 4.05 Å, all at 4.17 Å and none at 5.47 Å)", "energy_meV_per_magnetic_atom": -7.1}, {"order": "spins opposed in none of the Gd–Gd pairs at 4.05 Å, all at 4.17 Å and all at 5.47 Å", "energy_meV_per_magnetic_atom": -6.1}, {"order": "spins opposed in half of the Gd–Gd pairs at 4.05 Å, none at 4.17 Å and half at 5.47 Å", "energy_meV_per_magnetic_atom": -4.9}, {"order": "spins opposed in all of the Gd–Gd pairs at 4.05 Å, half at 4.17 Å and half at 5.47 Å", "energy_meV_per_magnetic_atom": -2.0}, {"order": "parallel spins", "energy_meV_per_magnetic_atom": 0}]}, "ground_state": {"method": "r²SCAN", "program": "dft", "energy_above_hull_meV_per_atom": 0}, "notes_on_the_results": {"notes": ["By their coarse meshes of k-points, the list's energies can be several meV off.", "Spins are parallel out to 4.05 Å, and opposed in all of the Gd–Gd pairs at 4.18 Å and in none at 5.47 Å. The spins form (010) layers 3.7 to 4.7 Å apart, two up and two down.", "This is the lowest state found from eight collinear starts. The list's distances and energies, per Gd, are from rougher runs with fewer k-points, on the structure relaxed from parallel spins. With the two compared states relaxed and with the full k-points, this state lies 7.7 meV per Gd below parallel spins. The list leaves out further states, from −0.2 up."]}}